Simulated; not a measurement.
{"formula": "Y3Ga12Al", "space_group": "P4/mmm", "property": "plasma frequency and Fermi velocity", "method": {"name": "r²SCAN", "program": "The DFT code and BoltzTraP2 26.3.1", "known_error": "In our tests on 28 metals, its plasma frequencies missed the measured ones by 13% in the median and were mostly too high, most of all in the magnets Fe and FeSn, at 1.7 and 2.6 times the measured."}, "notes": ["BoltzTraP2 interpolated the bands from 3036 irreducible k-points. The sums over the Fermi surface are at 300 K, without spin–orbit coupling. The plasma frequency is Drude's, unscreened. All electrons are taken to have one mean free path λ, which isn't calculated. Correlations that make electrons heavier are left out."], "structure": {"cell": {"a": 4.239, "c": 16.687}, "sites": [["Y", "1a", 0, 0, 0], ["Y", "2g", 0, 0, 0.2599], ["Ga", "1c", 0.5, 0.5, 0], ["Ga", "1d", 0.5, 0.5, 0.5], ["Ga", "2h", 0.5, 0.5, 0.2421], ["Ga", "4i", 0, 0.5, 0.1291], ["Ga", "4i", 0, 0.5, 0.3916], ["Al", "1b", 0, 0, 0.5]], "relaxed_in": "r²SCAN", "starting_structure": "a calculated one from the Alexandria database"}, "values": {"plasma_frequency_eV": 5.31, "rms_fermi_velocity_1e5_m_per_s": 7.63, "resistivity_times_mean_free_path_1e-16_ohm_m2": 14.6, "lowest_plasma_frequency_eV": 4.2, "highest_plasma_frequency_eV": 5.79, "resistivity_times_mean_free_path_along_best_axis_1e-16_ohm_m2": 13.0, "resistivity_times_mean_free_path_along_worst_axis_1e-16_ohm_m2": 19.4}, "ground_state": {"method": "r²SCAN", "program": "dft", "energy_above_hull_meV_per_atom": 85, "magnetic_order": "none"}, "notes_on_the_results": {"notes": ["The plasma frequency is 5.79 eV in the ab plane and 4.20 along c, with a root mean square of 5.31. On their own k-mesh, these sums have 0.35 states per eV and atom at the Fermi level.", "The resistivity times λ is 13.0 × 10⁻¹⁶ Ω m² in the ab plane and 19.4 along c, with a harmonic mean of 14.6."]}, "run_times": {"this_property": ["r²SCAN single point with band energies, 12 runs (16 atoms, 243 k-points): from 9 s (bands at 40 k-points) to 70 s (bands at 1,518 k-points) on 16 vCPUs, summing to 7.2 min.", "BoltzTraP2, band interpolation and Boltzmann transport, 6 runs (16 atoms): from 7 s (9 bands, 40 irreducible k-points) to 93 s (9 bands, 3,036 irreducible k-points) on 4 vCPUs (AMD EPYC), summing to 2.4 min.", "Together these used 2.1 vCPU-hours."]}}